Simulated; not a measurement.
{"film": "Rh", "face": "Rh(111)", "precursor": "Rh(acac)(cod)", "co_reactants": ["chd"], "abbreviations": {"Hacac": "acetylacetone (enol), C5H8O2", "acac": "acetylacetonate, C5H7O2", "cod": "1,5-cyclooctadiene, C8H12", "chd": "1,3-cyclohexadiene, C6H8", "C6H6": "benzene, C6H6"}, "about": "A calculated cycle of thermal atomic layer deposition (ALD), in growth on one face of the film itself, so it says nothing of nucleation on another material. Its values are calculated, and use a measurement only where they say so. The precursor and the process may never have been tried, and volatility wasn't calculated. * marks an adsorbed species, (g) a gas and (s) a solid. Formulas show which atoms are joined, and no multiple bonds.", "caveat": "In rev-vdW-DF2's tests of this slab with Cl, CO and an adatom, a finer k-mesh than the energies' moved an energy of adsorption by up to 0.01 eV (0.6%), a wider cell (where the site was the same) by 0.04 eV (2.1%), and more held layers by 0.06 eV (3.0%), where the percentages are of those energies' mean size. The clean slab has no moment in rev-vdW-DF2, but r²SCAN+rVV10 has a magnetic state that is 3 meV an atom lower, which isn't used.", "series": ["Thermal ALD on Rh(111) with chd, in which the metal's precursor changes", "Thermal ALD on Rh(111) from Rh(acac)(cod), in which the co-reactant changes", "Thermal ALD from Rh(acac)(cod) and chd, in which the film or its face changes"], "conditions": "Rh(acac)(cod) at 10 Pa for 2 s, then chd at 100 Pa for 10 s, each followed by 5 s in vacuum.", "method": {"slab": "The slab was cut from the crystal at rev-vdW-DF2's lattice (a = 3.811 Å), and is 6.6 Å thick, with its lowest 50% of atoms held.", "dft": "Plane-wave PAW DFT in our DFT code. Each adsorbed fragment and each step was calculated alone on a slab about 11 to 14 Å wide. Learned potentials proposed poses and paths, and rev-vdW-DF2 gave the structures and the adsorbates' harmonic vibrations. r²SCAN+rVV10, optB88-vdW and RPBE are single points on those. optB88-vdW is close kin to rev-vdW-DF2, so their agreement shows little. RPBE has no dispersion, and can leave a molecule unbound on those structures, which acts as a false barrier to its landing, so its kinetics means little for bulky precursors.", "network": "The steps were listed by rule: the loss of each ligand, the scissions of small fragments, chosen transfers of H and of ligands, and the ways to volatile products. A step outside that list may be faster. A metal complex or silane that any of our cycles doses is taken only in the pose in which it lands, even where a step makes it on the face. Some have a form that is lower by 0.2 to about 2 eV, so such a step can be far too slow. A larger ligand breaks down only by the one or two routes that a rough search with the learned potential PET-MAD found easiest, and takes H in one order. That choice matters: for one Ru precursor, adding other cycles' carbon fragments cut the growth 7 to 600 times, and the precursor's own deposition thousands of times.", "rates": "Harmonic transition-state theory, on the adsorbates' own modes less a saddle's lowest, with those under 50 cm⁻¹ raised to that, and ideal gases with their full entropy. There's no tunnelling, and equivalent paths count once. Diffusion and a molecule's landing in its adsorbed state are assumed to have no barrier. An atom joins or leaves a solid, with no barrier, as a bare adatom. On a flat face a lone one usually lies well above the solid, so the last ligand may leave more easily at a real step or island. A metal atom can also do so with one of the face's O, as at a kink, and in a further run with one halogen. Either can give etching, which may or may not be real. Where DFT's layers of a compound film's own elements, or of Al or Zn, gather into islands, atoms also pass straight between those and the solids, which can speed etching as well as growth, though a step's values are a lone adatom's. Other atoms first have to leave theirs.", "simulation": "Our own mean-field rate equations, with 15 sites a nm² and nothing fitted to measurements, ran from the clean face for up to 100 cycles. Residues can go on building up for thousands, so even a growth that isn't marked as still changing may later fall, or stop. By-products never return, one with a metal, Si or B but no C or H leaves no faster than its vapour pressure in that functional allows (where it isn't also a reactant, and the calculated solids and 100 Pa of O2 can make it up; RPBE's is often many powers of ten above the others', and can give false etching), and the face keeps its structure. In a cycle, residues stay on top and block the face, and a solid that their chemical potentials favour is only noted. The precursor was also run by itself, on the steps that all its cycles on this face share, and once more with its metal's carbides, nitrides, oxides and phosphides free to grow and one atomic layer of the film within reach. Any carbon of its own can also become graphite, with no barrier, in a third such run, and in no other. In those three its own O, and its N except on a nitride, are crowded as its other fragments are. No other solid has a surface of its own, so the model can miss the growth of an oxide that ends a real window. The cycles ended sooner only where they repeated exactly, or were very slow to integrate. Any others are marked as still changing if their deposit varied by over 5% plus 0.005 atoms a nm² in the last 30, unless they swing. A swing's mean can depend on the time steps. Bare foreign adatoms that are under 1e-20 a site name no solid, unless the face also holds islands of them, or bare carbon chains.", "crowding": "A fragment's binding weakens as in DFT's layers of it, or of one with the same two or more atoms other than H, and steeply beyond the densest, which a small cell can make too sharp for a large ligand. Any other, and NH3, is raised by the layer's spreading pressure times its van der Waals footprint, and if it's volatile by at most its binding. Any attraction in DFT's layers is left out, unless single atoms gather into islands. A gas with a calculated vapour pressure counts as volatile above 1e-4 Pa, a sharp switch that can itself start or stop the growth. Only this cycle's own layers lend their curves, so another cycle on this face may crowd the same fragment differently. A molecule that may lie on top of the layer takes almost no room, so one that evaporates slowly can pile up past a layer. A metal complex's saddle is raised as its reactants are, and any other by the mean of its two sides. There are no hydrogen bonds between unlike species, so NH3 and H2O are hindered too much. In 5678 of our rev-vdW-DF2 calculations of a fragment or a saddle in a layer of another, made after this rule was chosen, the mean rise was 0.52 eV, and 0.80 eV by this rule, whose mean error was 0.50 eV (77% of the rises' mean size). 40% of those layers were of O, CO, Cl or F, and 75% on pure metals. A full layer can jam, since a step's products need their whole size in it, which can give a false lack of growth. Growth can be very sensitive to those sizes: making one residue 7% smaller cut one cycle's a hundredfold, and giving fragments that differ only in H their own sizes, in place of one, moved some onsets by over 200 K, in several functionals alike. The model also assumes that H crowds only H, that bare metal atoms crowd only each other, that a co-reactant's own O, N, halogen, Si, B, Al or Zn species crowd only each other (but for O beside a halide or oxide precursor), and that all the rest crowd each other. In DFT's layers those groups do crowd each other. The assumption stands in for a real layer's defects and for reactions on top of it, so the groups' amounts can add up to more than a real face holds. One further run has a single group. Where a layer was calculated in two cells, and its lone fragment binds more strongly in the wider one than in the narrower, that gain counts as part of the crowding here, also for the fragments that take its curve, and so isn't in the printed steps."}, "checks_against_measurements": ["This model missed our pass mark against published processes (70% of each outcome right, and temperatures within 50 K, better than guessing their median and 75% in order). So did an earlier version, whose cases guided its changes. It ran at its own doses, on flat faces, and is fitted to no case, but wasn't built blind to any. Growth counted, self-limited or not, at any temperature that the paper tried, unless one foreign solid stayed favoured. The figures are rev-vdW-DF2's. Its new cases are too few for a pass. Of 6 processes that grew the metal, it grew it in 3, but all of those are just old cases with one more dose. In 6 that grew an oxide or a nitride, it grew no metal, but nothing else either. For 7 precursors, its temperatures of decomposition were a mean 219 K from the published ones (42% of the absolute temperature; +162 K with its sign), or 120 K (23%; +40 K) if their carbon can become graphite, against 85 K for guessing their median. Many of the published ones are only upper bounds, and one is disputed. On the old cases, which are no test of the changes, it grew the metal in 19 of the 24 that did (RPBE in 4, and rev-vdW-DF2 in 2 if every adsorbate crowds every other), and wrongly in 3 of the 11 that didn't. It was off by 78 K (16%; +58 K) in 18 lowest reported temperatures of growth, against 47 K for guessing, and by 267 K (50%; +255 K) in 8 of decomposition, or 126 K (24%; +37 K) with graphite, against 86 K. Temperatures outside 50 to 650 °C count as those ends, and without graphite 9 of the 15 precursors didn't decompose below 650 °C. Most of the processes that grew the metal burn the ligands of Ru, Rh or Ir, and none confirms the model's growth from a chloride, or of a silicide or an aluminide.", "Against the tabulated enthalpies of 26 whole reactions of 12 precursors (halides, carbonyls and RuO₄), for each molecule of precursor, the mean absolute error was 1.57 eV (47% of the mean size) in rev-vdW-DF2, 1.59 (47%) in r²SCAN+rVV10, 1.94 (57%) in optB88-vdW and 1.76 (52%) in RPBE. Every one was too far uphill in every method, so the methods' spread doesn't show this error. VASP repeated three of them in all but RPBE, and was a further 0.05 to 0.36 eV uphill (2% to 13% of the error). In rev-vdW-DF2, 93 differences between them of over 0.3 eV (5.1 on average) were 15% off, and 95% had the right sign. So rev-vdW-DF2 missed our pass mark (0.5 eV and 15%). For 3 that burn two precursors' ligands, the mean absolute error was 5.53 eV (8.9% of the mean size) in rev-vdW-DF2, 4.46 (7.1%) in r²SCAN+rVV10, 5.67 (9.1%) in optB88-vdW and 4.88 (7.8%) in RPBE. So rev-vdW-DF2 missed our pass mark (the same).", "Against 15 barriers of small molecules on Ru, Rh, Ir and NiAl, derived from measurements (three are those of functionals that match molecular beams, one of them RPBE), the mean absolute error was 0.41 eV (46% of the mean size) in rev-vdW-DF2, 0.50 (55%) in r²SCAN+rVV10, 0.35 (39%) in optB88-vdW and 0.16 (18%) in RPBE. On average rev-vdW-DF2 put the 7 from the gas 0.56 eV (77%) too low, the 5 splittings on the surface 0.29 eV (31%) too low and the 3 recombinations 0.28 eV (22%) too high. In rev-vdW-DF2, 29 differences between them of over 0.2 eV (0.87 on average) were 58% off, and 86% had the right sign. So rev-vdW-DF2 missed our pass mark (0.2 eV and 25%, with differences under 50% off and 85% right in sign). RPBE met it. Trends between faces are barely tested. No measured case had a halogen, a precursor or a large ligand, or was on Mo or a silicide.", "Against 9 binding energies of H, O and small molecules on Ru, Rh and Ir, derived from measurements, the mean absolute error was 0.33 eV (29% of the mean size) in rev-vdW-DF2, 0.49 (43%) in r²SCAN+rVV10, 0.33 (29%) in optB88-vdW and 0.29 (25%) in RPBE. In rev-vdW-DF2, all of them were too strong. RPBE's error is mostly that of NH₃ and two alkanes, which it binds too weakly or not at all. In rev-vdW-DF2, 7 differences between them of over 0.2 eV (0.61 on average) were 25% off, and 100% had the right sign. So rev-vdW-DF2 missed our pass mark (0.2 eV and 25%, with differences under 50% off and 85% right in sign). Trends between faces are barely tested. No measured case had a halogen, a precursor or a large ligand, or was on Mo or a compound."], "this_network": {"fragments": 97, "steps": {"with a saddle": 125, "with an estimated top": 3}, "layers": 12}, "how_steps_are_given": "Each functional's list is the reaction energy and the barrier (electronic, in eV), and log10 of the rate constant per second at 200, 300 and 400 °C. All are for the bare face, and count from reactants that lie apart, so crowding changes them. A rate is the constant times each reactant's coverage, and a landing's is for one site at its dose's pressure. The bonds and the prefactor are rev-vdW-DF2's, and the prefactor goes with the electronic barrier at 300 °C. The lists of fastest steps rank only scissions, chosen transfers and desorption, and not additions or most other reverse steps, which may be faster.", "cycle": {"simulation": "rev-vdW-DF2's at 400 °C", "outcome": "no growth of Rh, with solid C favoured", "route": "A closed route for one unit of film, which doesn't run at any useful rate. It's pieced together from the commonest steps in any of that simulation's cycles, with a preference for taking up a co-reactant and for ordinary by-products.", "net": {"reaction": "Rh(acac)(cod)(g) + 11/4 chd(g) → Rh(s) + 55/12 C6H6(g) + 2 CO(g) + 27/4 H2(g)", "electronic energy, and free energy at 200, 300 and 400 °C with each gas at 1 bar, in eV": {"rev-vdW-DF2": [3.1, -4.53, -5.79, -7.07], "r²SCAN+rVV10": [3.96, -3.68, -4.94, -6.21], "optB88-vdW": [2.82, -4.81, -6.07, -7.35], "RPBE": [1.88, -5.75, -7.02, -8.29]}, "agreement": "The functionals agree on the sign at 300 °C, where they differ by up to 2.08 eV, or 35% of its mean size.", "by_other_methods": {"about": "Enthalpy at 298 K, partly from measurement. The gases and the solid's free atoms are in each method, in Gaussians, with rev-vdW-DF2's vibrations. The atoms condense by their elements' measured enthalpies of sublimation (CRC Handbook, 2000), and a compound forms from its elements in rev-vdW-DF2. It has no spin–orbit coupling, whose lowering of a heavy atom would put deposition further downhill. No rate or simulation uses it. Against the tabulated enthalpies of 12 reductions of gaseous halides and oxides by H₂, the mean absolute error was 0.46 eV (20% of the mean size) in ωB97M-V, 0.55 (23%) in ωB97M(2) and 0.35 (15%) in CCSD(T). So ωB97M-V missed our pass mark (0.5 eV and 15%). On the 26 reactions by which the slabs' methods were checked, the mean absolute error was 0.72 eV (21% of the mean size) in ωB97M-V, 0.85 (25%) in ωB97M(2) and 0.32 (9.4%) in CCSD(T). On the 3 that burn ligands, the mean absolute error was 1.68 eV (2.7% of the mean size) in ωB97M-V, 1.68 (2.7%) in ωB97M(2) and 0.32 (2.1%) in CCSD(T) (on the 1 that gave a value). No scored case had Rh or Ir.", "enthalpy_at_25_°C_eV": {"CCSD(T)": 1.56, "ωB97M-V": 1.29, "ωB97M(2)": 1.73}}}, "doses": [{"dose": "Rh(acac)(cod)", "sum": "Rh(acac)(cod)(g) → Rh(s) + 3/2 CCHCHCCHC* + 1/2 CCHCHC* + 2 CO(g) + 27/4 H2(g)", "steps": [{"step": "Rh(acac)(cod)(g) → Rh(acac)(cod)*", "rev-vdW-DF2": [-2.69, 0.0, 3.7, 3.6, 3.6], "r²SCAN+rVV10": [-3.38, 0.0, 3.7, 3.6, 3.6], "optB88-vdW": [-2.74, 0.0, 3.7, 3.6, 3.6], "RPBE": [0.5, 0.5, -8.7, -7.8, -7.1]}, {"step": "Rh(acac)(cod)* → Rh(cod)* + acac*", "rev-vdW-DF2": [0.01, 0.35, 10.0, 10.7, 11.2], "r²SCAN+rVV10": [0.12, 0.48, 8.7, 9.6, 10.3], "optB88-vdW": [0.04, 0.36, 9.9, 10.6, 11.1], "RPBE": [-0.37, 0.08, 12.9, 13.1, 13.1], "bonds_at_the_saddle": "Rh–O 3.06 Å", "log10_prefactor": 13.8}, {"step": "Rh(cod)* → Rh(cyclo[CH2CH2CHCHCH2CHCHCH])* + H*", "rev-vdW-DF2": [0.12, 0.98, 3.3, 4.9, 6.0], "r²SCAN+rVV10": [0.09, 0.9, 4.1, 5.5, 6.6], "optB88-vdW": [0.18, 1.06, 2.4, 4.2, 5.4], "RPBE": [0.2, 1.36, -0.8, 1.5, 3.2], "bonds_at_the_saddle": "C–H 1.18 Å", "log10_prefactor": 13.5}, {"step": "Rh(cyclo[CH2CH2CHCHCH2CHCHCH])* → Rh* + cyclo[CH2CH2CHCHCH2CHCHCH]*", "note": "Its top is the highest of several saddles.", "rev-vdW-DF2": [0.19, 1.14, 1.4, 3.3, 4.5], "r²SCAN+rVV10": [-0.02, 1.01, 2.8, 4.4, 5.5], "optB88-vdW": [0.3, 1.21, 0.6, 2.6, 4.0], "RPBE": [1.02, 1.96, -7.3, -4.0, -1.6], "bonds_at_the_saddle": "Rh–C 2.02 Å", "log10_prefactor": 13.3}, {"step": "cyclo[CH2CH2CHCHCH2CHCHCH]* → cyclo[CH2CHCHCHCH2CHCHCH]* + H*", "rev-vdW-DF2": [-0.43, 0.4, 9.9, 10.5, 10.9], "r²SCAN+rVV10": [-0.5, 0.38, 10.1, 10.6, 11.0], "optB88-vdW": [-0.34, 0.5, 8.9, 9.6, 10.2], "RPBE": [-0.25, 0.55, 8.4, 9.2, 9.8], "bonds_at_the_saddle": "C–H 1.48 Å", "log10_prefactor": 14.0}, {"step": "cyclo[CH2CHCHCHCH2CHCHCH]* → cyclo[CCHCH2CHCHCHCH2CH]* + H*", "rev-vdW-DF2": [0.06, 0.55, 8.6, 9.4, 10.0], "r²SCAN+rVV10": [0.03, 0.55, 8.5, 9.3, 9.9], "optB88-vdW": [0.13, 0.62, 7.8, 8.7, 9.4], "RPBE": [0.11, 0.61, 7.9, 8.8, 9.5], "bonds_at_the_saddle": "C–H 1.62 Å", "log10_prefactor": 14.2}, {"step": "cyclo[CCHCH2CHCHCHCH2CH]* → cyclo[CCCH2CHCHCHCH2CH]* + H*", "rev-vdW-DF2": [-0.12, 0.45, 9.4, 10.1, 10.5], "r²SCAN+rVV10": [-0.14, 0.46, 9.3, 10.0, 10.4], "optB88-vdW": [-0.06, 0.51, 8.8, 9.5, 10.1], "RPBE": [-0.08, 0.5, 8.9, 9.6, 10.1], "bonds_at_the_saddle": "C–H 1.57 Å", "log10_prefactor": 14.0}, {"step": "cyclo[CCCH2CHCHCHCH2CH]* → cyclo[CCCH2CHCHCCH2CH]* + H*", "rev-vdW-DF2": [-0.08, 0.58, 8.2, 9.0, 9.6], "r²SCAN+rVV10": [-0.11, 0.59, 8.0, 8.9, 9.5], "optB88-vdW": [0.08, 0.73, 6.6, 7.7, 8.5], "RPBE": [0.13, 0.79, 6.0, 7.2, 8.1], "bonds_at_the_saddle": "C–H 1.52 Å", "log10_prefactor": 14.1}, {"step": "cyclo[CCCH2CHCHCCH2CH]* → cyclo[CCCH2CHCHCCHCH]* + H*", "rev-vdW-DF2": [-0.29, 0.53, 9.0, 9.7, 10.3], "r²SCAN+rVV10": [-0.36, 0.49, 9.4, 10.1, 10.6], "optB88-vdW": [-0.18, 0.66, 7.6, 8.6, 9.3], "RPBE": [-0.19, 0.64, 7.9, 8.8, 9.5], "bonds_at_the_saddle": "C–H 1.49 Å", "log10_prefactor": 14.4}, {"step": "cyclo[CCCH2CHCHCCHCH]* → cyclo[CCCHCHCCHCHCH]* + H*", "rev-vdW-DF2": [-0.32, 0.69, 7.0, 8.1, 8.8], "r²SCAN+rVV10": [-0.42, 0.64, 7.4, 8.4, 9.2], "optB88-vdW": [-0.28, 0.76, 6.1, 7.4, 8.3], "RPBE": [-0.28, 0.75, 6.2, 7.5, 8.3], "bonds_at_the_saddle": "C–H 1.48 Å", "log10_prefactor": 14.1}, {"step": "cyclo[CCCHCHCCHCHCH]* → CCHCHCHCCHCHC*", "rev-vdW-DF2": [-0.56, 0.98, 3.1, 4.8, 6.1], "r²SCAN+rVV10": [-0.74, 0.96, 3.2, 4.9, 6.2], "optB88-vdW": [-0.52, 1.02, 2.5, 4.4, 5.7], "RPBE": [-0.53, 1.0, 2.8, 4.6, 5.9], "bonds_at_the_saddle": "C–C 1.95 Å", "log10_prefactor": 13.4}, {"step": "acac* → CH3C(O)CHC(CH2)O* + H*", "rev-vdW-DF2": [-0.29, 0.39, 10.5, 11.1, 11.4], "r²SCAN+rVV10": [-0.41, 0.32, 11.2, 11.6, 11.9], "optB88-vdW": [-0.25, 0.46, 9.8, 10.4, 10.9], "RPBE": [-0.26, 0.43, 10.1, 10.7, 11.2], "bonds_at_the_saddle": "C–H 1.42 Å", "log10_prefactor": 14.5}, {"step": "CH3C(O)CHC(CH2)O* → CH2C(O)CHC(CH2)O* + H*", "rev-vdW-DF2": [-0.4, 0.26, 10.7, 10.9, 11.1], "r²SCAN+rVV10": [-0.52, 0.2, 11.3, 11.4, 11.6], "optB88-vdW": [-0.29, 0.39, 9.3, 9.8, 10.2], "RPBE": [-0.12, 0.52, 7.9, 8.7, 9.2], "bonds_at_the_saddle": "C–H 1.44 Å", "log10_prefactor": 13.2}, {"step": "CH2C(O)CHC(CH2)O* → CH2C(O)CHC(CH)O* + H*", "rev-vdW-DF2": [0.54, 1.13, 3.2, 5.1, 6.4], "r²SCAN+rVV10": [0.63, 1.24, 2.0, 4.1, 5.5], "optB88-vdW": [0.62, 1.2, 2.4, 4.4, 5.8], "RPBE": [0.38, 0.99, 4.7, 6.3, 7.4], "bonds_at_the_saddle": "C–H 1.58 Å", "log10_prefactor": 15.0}, {"step": "CH2C(O)CHC(CH)O* → CH2C(O)CHCO* + CH*", "rev-vdW-DF2": [-0.68, 0.52, 7.8, 8.7, 9.4], "r²SCAN+rVV10": [-0.86, 0.52, 7.8, 8.7, 9.4], "optB88-vdW": [-0.59, 0.6, 7.0, 8.1, 8.8], "RPBE": [-0.45, 0.65, 6.4, 7.6, 8.4], "bonds_at_the_saddle": "C–C 1.82 Å", "log10_prefactor": 13.3}, {"step": "CCHCHCHCCHCHC* → CHCHCHC* + CCHCHC*", "rev-vdW-DF2": [0.26, 1.37, -0.4, 2.1, 3.9], "r²SCAN+rVV10": [0.2, 1.45, -1.3, 1.3, 3.2], "optB88-vdW": [0.35, 1.34, -0.1, 2.3, 4.1], "RPBE": [0.24, 1.23, 1.1, 3.3, 4.9], "bonds_at_the_saddle": "C–C 1.98 Å", "log10_prefactor": 14.1}, {"step": "CH2C(O)CHCO* → CH2C(CH)O* + CO*", "rev-vdW-DF2": [-0.26, 0.82, 5.4, 6.9, 7.9], "r²SCAN+rVV10": [-0.28, 0.91, 4.4, 6.1, 7.3], "optB88-vdW": [-0.23, 0.81, 5.5, 7.0, 8.0], "RPBE": [-0.44, 0.6, 7.7, 8.8, 9.6], "bonds_at_the_saddle": "C–C 1.83 Å", "log10_prefactor": 14.1}, {"step": "CH2C(CH)O* → CH2C(C)O* + H*", "rev-vdW-DF2": [-0.1, 0.45, 10.3, 10.9, 11.4], "r²SCAN+rVV10": [-0.17, 0.56, 9.1, 10.0, 10.6], "optB88-vdW": [-0.02, 0.47, 10.1, 10.8, 11.3], "RPBE": [-0.04, 0.23, 12.6, 12.9, 13.1], "bonds_at_the_saddle": "C–H 1.55 Å", "log10_prefactor": 14.9}, {"step": "CH2C(C)O* → CH2CO* + C*", "rev-vdW-DF2": [-0.29, 0.55, 8.4, 9.3, 10.0], "r²SCAN+rVV10": [-0.39, 0.65, 7.3, 8.5, 9.3], "optB88-vdW": [-0.27, 0.54, 8.5, 9.4, 10.1], "RPBE": [-0.27, 0.39, 10.1, 10.8, 11.2], "bonds_at_the_saddle": "C–C 1.99 Å", "log10_prefactor": 14.2}, {"step": "CHCHCHC* → CCHCHC* + H*", "rev-vdW-DF2": [-0.25, 0.33, 10.8, 11.2, 11.5], "r²SCAN+rVV10": [-0.31, 0.3, 11.0, 11.4, 11.7], "optB88-vdW": [-0.21, 0.38, 10.2, 10.7, 11.1], "RPBE": [-0.23, 0.36, 10.4, 10.9, 11.3], "bonds_at_the_saddle": "C–H 1.57 Å", "log10_prefactor": 14.1}, {"step": "CH2CO* → CHCO* + H*", "rev-vdW-DF2": [-0.17, 0.5, 9.6, 10.3, 10.8], "r²SCAN+rVV10": [-0.14, 0.56, 8.9, 9.7, 10.3], "optB88-vdW": [-0.12, 0.55, 9.0, 9.8, 10.4], "RPBE": [-0.26, 0.4, 10.6, 11.2, 11.6], "bonds_at_the_saddle": "C–H 1.54 Å", "log10_prefactor": 14.7}, {"step": "CHCO* → CO* + CH*", "rev-vdW-DF2": [-1.19, 0.24, 11.0, 11.4, 11.7], "r²SCAN+rVV10": [-1.33, 0.2, 11.4, 11.8, 12.0], "optB88-vdW": [-1.13, 0.32, 10.1, 10.7, 11.0], "RPBE": [-1.11, 0.31, 10.2, 10.8, 11.1], "bonds_at_the_saddle": "C–C 1.59 Å", "log10_prefactor": 13.5}, {"step": "CCHCHC* + CH* → CHCCHCHC*", "times": "3/2", "rev-vdW-DF2": [0.42, 1.25, -0.3, 2.0, 3.7], "r²SCAN+rVV10": [0.61, 1.41, -2.0, 0.6, 2.5], "optB88-vdW": [0.27, 1.16, 0.6, 2.8, 4.4], "RPBE": [0.22, 1.1, 1.2, 3.3, 4.8], "bonds_at_the_saddle": "C–C 2.35 Å", "log10_prefactor": 13.0}, {"step": "CO* → CO(g)", "times": "2", "rev-vdW-DF2": [2.1, 2.1, -5.7, -1.9, 0.7], "r²SCAN+rVV10": [2.3, 2.3, -7.8, -3.7, -0.8], "optB88-vdW": [2.0, 2.0, -4.6, -1.0, 1.5], "RPBE": [1.58, 1.58, -0.2, 2.7, 4.6], "log10_prefactor": 16.6}, {"step": "CH* → C* + H*", "times": "1/2", "rev-vdW-DF2": [0.28, 1.03, 3.5, 5.2, 6.4], "r²SCAN+rVV10": [0.17, 0.98, 3.9, 5.6, 6.8], "optB88-vdW": [0.35, 1.09, 2.8, 4.6, 5.9], "RPBE": [0.37, 1.1, 2.7, 4.5, 5.9], "bonds_at_the_saddle": "C–H 1.61 Å", "log10_prefactor": 14.2}, {"step": "CHCCHCHC* + C* → CCHCHCCHC*", "times": "3/2", "rev-vdW-DF2": [-0.24, 1.1, 1.0, 3.1, 4.5], "r²SCAN+rVV10": [-0.23, 1.2, -0.1, 2.2, 3.8], "optB88-vdW": [-0.16, 1.07, 1.3, 3.3, 4.7], "RPBE": [-0.08, 1.08, 1.2, 3.2, 4.7], "bonds_at_the_saddle": "C–C 2.15 Å", "log10_prefactor": 12.7}, {"step": "2 H* → H2*, with no saddle by assumption", "times": "27/4", "note": "Many starts of H2* fell apart as they relaxed on the learned potential PET-MAD, so the simulation lets it split and rejoin with no saddle, beside any path that has one. DFT didn't test that.", "reaction_energy_eV": {"rev-vdW-DF2": 0.57, "r²SCAN+rVV10": 0.62, "optB88-vdW": 0.53, "RPBE": 0.53}}, {"step": "H2* → H2(g)", "times": "27/4", "rev-vdW-DF2": [0.47, 0.47, 9.4, 10.2, 10.7], "r²SCAN+rVV10": [0.65, 0.65, 7.4, 8.6, 9.3], "optB88-vdW": [0.39, 0.39, 10.3, 10.9, 11.3], "RPBE": [0.22, 0.22, 12.0, 12.3, 12.6], "log10_prefactor": 14.3}, {"step": "Rh* → Rh(s)", "reaction_energy_eV": {"rev-vdW-DF2": -1.55, "r²SCAN+rVV10": -1.62, "optB88-vdW": -1.47, "RPBE": -1.36}}]}, {"dose": "chd", "sum": "11/4 chd(g) + 3/2 CCHCHCCHC* + 1/2 CCHCHC* → 55/12 C6H6(g)", "steps": [{"step": "chd(g) → chd*", "times": "11/4", "rev-vdW-DF2": [-2.4, 0.0, 5.0, 4.9, 4.9], "r²SCAN+rVV10": [-2.81, 0.0, 5.0, 4.9, 4.9], "optB88-vdW": [-2.3, 0.0, 5.0, 4.9, 4.9], "RPBE": [-0.7, 0.0, 5.0, 4.9, 4.9]}, {"step": "chd* → cyclo[CH2CHCHCHCHCH]* + H*", "times": "11/4", "rev-vdW-DF2": [-0.62, 0.29, 10.2, 10.7, 11.1], "r²SCAN+rVV10": [-0.73, 0.28, 10.3, 10.8, 11.1], "optB88-vdW": [-0.52, 0.32, 9.9, 10.4, 10.8], "RPBE": [-0.45, 0.31, 10.0, 10.5, 10.9], "bonds_at_the_saddle": "C–H 1.14 Å", "log10_prefactor": 13.3}, {"step": "cyclo[CH2CHCHCHCHCH]* → C6H6* + H*", "times": "11/4", "rev-vdW-DF2": [-0.6, 0.34, 10.4, 10.8, 11.2], "r²SCAN+rVV10": [-0.66, 0.33, 10.4, 10.9, 11.2], "optB88-vdW": [-0.53, 0.43, 9.5, 10.1, 10.5], "RPBE": [-0.47, 0.44, 9.3, 10.0, 10.4], "bonds_at_the_saddle": "C–H 1.51 Å", "log10_prefactor": 13.8}, {"step": "C6H6* → C6H6(g)", "times": "55/12", "rev-vdW-DF2": [2.39, 2.39, -7.8, -3.4, -0.4], "r²SCAN+rVV10": [2.81, 2.81, -12.3, -7.1, -3.5], "optB88-vdW": [2.21, 2.21, -5.9, -1.8, 1.0], "RPBE": [0.61, 0.61, 11.1, 12.2, 13.0], "log10_prefactor": 17.6}, {"step": "CCHCHC* + H* → CHCHCHC*", "times": "1/6", "rev-vdW-DF2": [0.25, 0.58, 7.1, 8.2, 9.0], "r²SCAN+rVV10": [0.31, 0.62, 6.7, 7.8, 8.7], "optB88-vdW": [0.21, 0.58, 7.0, 8.1, 8.9], "RPBE": [0.23, 0.59, 7.0, 8.1, 8.9], "bonds_at_the_saddle": "C–H 1.57 Å", "log10_prefactor": 13.3}, {"step": "CHCHCHC* → CHCHC* + CH*", "times": "1/6", "rev-vdW-DF2": [0.0, 0.92, 3.6, 5.3, 6.4], "r²SCAN+rVV10": [-0.09, 0.96, 3.2, 4.9, 6.1], "optB88-vdW": [0.0, 0.94, 3.4, 5.1, 6.3], "RPBE": [-0.01, 0.94, 3.5, 5.1, 6.3], "bonds_at_the_saddle": "C–C 1.94 Å", "log10_prefactor": 13.4}, {"step": "CHCHC* → CHC* + CH*", "times": "1/6", "rev-vdW-DF2": [-0.07, 1.14, 2.0, 4.1, 5.5], "r²SCAN+rVV10": [-0.16, 1.19, 1.5, 3.6, 5.1], "optB88-vdW": [0.0, 1.17, 1.7, 3.8, 5.2], "RPBE": [-0.01, 1.18, 1.6, 3.7, 5.2], "bonds_at_the_saddle": "C–C 2.00 Å", "log10_prefactor": 14.1}, {"step": "CCHCHC* + CH* → CHCCHCHC*", "times": "1/6", "values": "as above"}, {"step": "CCHCHC* + CHC* → CCHCHCCHC*", "times": "1/6", "rev-vdW-DF2": [-0.28, 1.18, 0.5, 2.7, 4.2], "r²SCAN+rVV10": [-0.19, 1.28, -0.6, 1.8, 3.5], "optB88-vdW": [-0.33, 1.18, 0.5, 2.7, 4.3], "RPBE": [-0.28, 1.21, 0.1, 2.4, 4.0], "bonds_at_the_saddle": "C–C 1.95 Å", "log10_prefactor": 13.1}, {"step": "CH* → C* + H*", "times": "1/6", "values": "as above"}, {"step": "CHCCHCHC* + C* → CCHCHCCHC*", "times": "1/6", "values": "as above"}, {"step": "CCHCHCCHC* + H* → CCHCHCHCHC*", "times": "11/6", "rev-vdW-DF2": [-0.15, 0.73, 5.9, 7.3, 8.2], "r²SCAN+rVV10": [-0.08, 0.88, 4.3, 6.0, 7.1], "optB88-vdW": [-0.28, 0.64, 6.8, 8.0, 8.9], "RPBE": [-0.29, 0.53, 8.0, 9.0, 9.7], "bonds_at_the_saddle": "C–H 1.54 Å", "log10_prefactor": 13.7}, {"step": "CCHCHCHCHC* → cyclo[CCCHCHCHCH]*", "times": "11/6", "rev-vdW-DF2": [0.56, 1.33, 0.2, 2.7, 4.5], "r²SCAN+rVV10": [0.77, 1.55, -2.1, 0.8, 2.9], "optB88-vdW": [0.36, 1.2, 1.7, 3.9, 5.5], "RPBE": [0.05, 0.85, 5.3, 6.9, 8.1], "bonds_at_the_saddle": "C–C 1.95 Å", "log10_prefactor": 14.4}, {"step": "cyclo[CCCHCHCHCH]* + H* → cyclo[CCHCHCHCHCH]*", "times": "11/6", "rev-vdW-DF2": [-0.38, 0.65, 6.0, 7.3, 8.1], "r²SCAN+rVV10": [-0.47, 0.68, 5.7, 7.0, 7.9], "optB88-vdW": [-0.28, 0.65, 6.0, 7.2, 8.1], "RPBE": [0.12, 0.68, 5.7, 7.0, 7.9], "bonds_at_the_saddle": "C–H 1.47 Å", "log10_prefactor": 13.0}, {"step": "cyclo[CCHCHCHCHCH]* + H* → C6H6*", "times": "11/6", "rev-vdW-DF2": [-0.63, 0.49, 8.0, 9.0, 9.6], "r²SCAN+rVV10": [-0.56, 0.54, 7.5, 8.5, 9.3], "optB88-vdW": [-0.72, 0.5, 8.0, 9.0, 9.6], "RPBE": [-0.7, 0.51, 7.9, 8.9, 9.6], "bonds_at_the_saddle": "C–H 1.72 Å", "log10_prefactor": 13.3}]}]}, "competing_reactions": {"fastest_steps_of_each_reactant_and_ligand": {"Rh(acac)(cod)*": [{"step": "Rh(acac)(cod)* → Rh(cod)* + acac*", "values": "as above"}, {"step": "Rh(acac)(cod)* → Rh(CH3C(O)CHC(CH2)O)(cod)* + H*", "rev-vdW-DF2": [-0.3, 0.44, 9.5, 10.1, 10.5], "r²SCAN+rVV10": [-0.43, 0.38, 10.1, 10.6, 11.0], "optB88-vdW": [-0.22, 0.55, 8.4, 9.2, 9.8], "RPBE": [-0.17, 0.55, 8.3, 9.1, 9.7], "bonds_at_the_saddle": "C–H 1.40 Å", "log10_prefactor": 14.0}, {"step": "Rh(acac)(cod)* → Rh(cyclo[CH2CH2CHCHCH2CHCHCH])(acac)* + H*", "rev-vdW-DF2": [-0.28, 0.74, 6.5, 7.6, 8.4], "r²SCAN+rVV10": [-0.43, 0.71, 6.8, 7.8, 8.6], "optB88-vdW": [-0.13, 0.89, 4.9, 6.2, 7.2], "RPBE": [0.23, 1.06, 3.1, 4.8, 6.0], "bonds_at_the_saddle": "C–H 1.54 Å", "log10_prefactor": 14.1}, {"step": "Rh(acac)(cod)* → Rh(acac)(cod)(g)", "rev-vdW-DF2": [2.69, 2.69, -8.6, -3.6, -0.1], "r²SCAN+rVV10": [3.38, 3.38, -16.0, -9.6, -5.2], "optB88-vdW": [2.74, 2.74, -9.2, -4.1, -0.5], "RPBE": [-0.5, 0.0, 13.0, 13.1, 13.1], "log10_prefactor": 20.0}], "chd*": [{"step": "chd* → cyclo[CH2CHCHCHCHCH]* + H*", "values": "as above"}, {"step": "chd* → chd(g)", "rev-vdW-DF2": [2.4, 2.4, -7.2, -2.7, 0.4], "r²SCAN+rVV10": [2.81, 2.81, -11.5, -6.3, -2.7], "optB88-vdW": [2.3, 2.3, -6.1, -1.9, 1.1], "RPBE": [0.7, 0.7, 11.0, 12.2, 13.1], "log10_prefactor": 18.4}], "acac*": [{"step": "acac* → CH3C(O)CHC(CH2)O* + H*", "values": "as above"}], "cod*": [{"step": "cod* → cyclo[CH2CH2CHCHCH2CHCHCH]* + H*", "rev-vdW-DF2": [-0.63, 0.23, 11.5, 11.7, 11.9], "r²SCAN+rVV10": [-0.7, 0.22, 11.5, 11.7, 11.9], "optB88-vdW": [-0.54, 0.31, 10.6, 11.0, 11.3], "RPBE": [-0.46, 0.35, 10.1, 10.6, 11.0], "bonds_at_the_saddle": "C–H 1.33 Å", "log10_prefactor": 13.7}, {"step": "cod* → cod(g)", "rev-vdW-DF2": [2.06, 2.06, -3.5, 0.4, 3.1], "r²SCAN+rVV10": [2.57, 2.57, -9.0, -4.1, -0.8], "optB88-vdW": [1.95, 1.95, -2.3, 1.3, 3.9], "RPBE": [-0.06, 0.0, 13.0, 13.1, 13.1], "log10_prefactor": 18.5}]}, "the_precursor_alone": {"about": "One dose and purge of the precursor on the clean face at 400 °C, in rev-vdW-DF2's simulation.", "gases_given_off_less_taken_up_per_nm2": {"H2(g)": 11, "CO(g)": 3.3, "Rh(acac)(cod)(g)": -1.7}, "left_on_each_nm2": {"CCHCHC*": 2.9, "CCHCHCHC*": 1.4}, "one_of_its_routes": "Rh(acac)(cod)(g) → Rh(s) + CCHCHCHC* + 3/2 CCHCHC* + 2 CO(g) + 13/2 H2(g)", "steps": [{"step": "Rh(acac)(cod)(g) → Rh(acac)(cod)*", "values": "as above"}, {"step": "Rh(acac)(cod)* → Rh(cod)* + acac*", "values": "as above"}, {"step": "Rh(cod)* → Rh(cyclo[CH2CH2CHCHCH2CHCHCH])* + H*", "values": "as above"}, {"step": "Rh(cyclo[CH2CH2CHCHCH2CHCHCH])* → Rh* + cyclo[CH2CH2CHCHCH2CHCHCH]*", "values": "as above"}, {"step": "cyclo[CH2CH2CHCHCH2CHCHCH]* → cyclo[CH2CHCHCHCH2CHCHCH]* + H*", "values": "as above"}, {"step": "cyclo[CH2CHCHCHCH2CHCHCH]* → cyclo[CCHCH2CHCHCHCH2CH]* + H*", "values": "as above"}, {"step": "cyclo[CCHCH2CHCHCHCH2CH]* → cyclo[CCCH2CHCHCHCH2CH]* + H*", "values": "as above"}, {"step": "cyclo[CCCH2CHCHCHCH2CH]* → cyclo[CCCH2CHCHCCH2CH]* + H*", "values": "as above"}, {"step": "cyclo[CCCH2CHCHCCH2CH]* → cyclo[CCCH2CHCHCCHCH]* + H*", "values": "as above"}, {"step": "cyclo[CCCH2CHCHCCHCH]* → cyclo[CCCHCHCCHCHCH]* + H*", "values": "as above"}, {"step": "cyclo[CCCHCHCCHCHCH]* → CCHCHCHCCHCHC*", "values": "as above"}, {"step": "acac* → CH3C(O)CHC(CH2)O* + H*", "values": "as above"}, {"step": "CH3C(O)CHC(CH2)O* → CH2C(O)CHC(CH2)O* + H*", "values": "as above"}, {"step": "CH2C(O)CHC(CH2)O* → CH2C(O)CHC(CH)O* + H*", "values": "as above"}, {"step": "CH2C(O)CHC(CH)O* → CH2C(O)CHCO* + CH*", "values": "as above"}, {"step": "CCHCHCHCCHCHC* → CCHCHCHC* + CHCHC*", "rev-vdW-DF2": [0.22, 1.32, 0.3, 2.7, 4.4], "r²SCAN+rVV10": [0.16, 1.37, -0.3, 2.2, 4.0], "optB88-vdW": [0.2, 1.28, 0.7, 3.0, 4.7], "RPBE": [0.06, 1.23, 1.3, 3.5, 5.1], "bonds_at_the_saddle": "C–C 2.01 Å", "log10_prefactor": 14.3}, {"step": "CH2C(O)CHCO* → CH2C(CH)O* + CO*", "values": "as above"}, {"step": "CH2C(CH)O* → CH2C(C)O* + H*", "values": "as above"}, {"step": "CH2C(C)O* → CH2CO* + C*", "values": "as above"}, {"step": "CH2CO* → CHCO* + H*", "values": "as above"}, {"step": "CHCO* → CO* + CH*", "values": "as above"}, {"step": "CO* → CO(g)", "times": "2", "values": "as above"}, {"step": "2 CH* → C2H2*", "times": "1/2", "rev-vdW-DF2": [0.46, 1.14, 0.6, 2.8, 4.3], "r²SCAN+rVV10": [0.57, 1.21, -0.1, 2.1, 3.7], "optB88-vdW": [0.4, 1.13, 0.7, 2.9, 4.4], "RPBE": [0.4, 1.13, 0.8, 2.9, 4.4], "bonds_at_the_saddle": "C–C 2.31 Å", "log10_prefactor": 12.8}, {"step": "C2H2* → CHC* + H*", "times": "1/2", "rev-vdW-DF2": [0.27, 0.97, 4.6, 6.2, 7.3], "r²SCAN+rVV10": [0.17, 0.93, 5.1, 6.6, 7.7], "optB88-vdW": [0.4, 1.09, 3.3, 5.1, 6.4], "RPBE": [0.39, 1.09, 3.3, 5.1, 6.4], "bonds_at_the_saddle": "C–H 1.61 Å", "log10_prefactor": 14.7}, {"step": "CHC* + CH* → CHCHC*", "times": "1/2", "rev-vdW-DF2": [0.07, 1.21, 0.1, 2.3, 3.9], "r²SCAN+rVV10": [0.16, 1.35, -1.4, 1.2, 2.9], "optB88-vdW": [0.0, 1.17, 0.5, 2.7, 4.2], "RPBE": [0.01, 1.19, 0.3, 2.5, 4.1], "bonds_at_the_saddle": "C–C 2.00 Å", "log10_prefactor": 13.0}, {"step": "CHCHC* + CH* → CHCHCHC*", "times": "1/2", "rev-vdW-DF2": [0.0, 0.92, 3.0, 4.7, 5.9], "r²SCAN+rVV10": [0.09, 1.05, 1.6, 3.6, 5.0], "optB88-vdW": [0.0, 0.94, 2.7, 4.5, 5.7], "RPBE": [0.01, 0.95, 2.7, 4.5, 5.7], "bonds_at_the_saddle": "C–C 1.94 Å", "log10_prefactor": 12.8}, {"step": "CHCHCHC* → CCHCHC* + H*", "times": "1/2", "values": "as above"}, {"step": "CHCHC* + C* → CCHCHC*", "rev-vdW-DF2": [-0.54, 0.99, 2.3, 4.2, 5.5], "r²SCAN+rVV10": [-0.39, 1.15, 0.7, 2.8, 4.3], "optB88-vdW": [-0.56, 1.0, 2.2, 4.1, 5.4], "RPBE": [-0.59, 0.99, 2.4, 4.2, 5.5], "bonds_at_the_saddle": "C–C 2.08 Å", "log10_prefactor": 12.9}, {"step": "2 H* → H2*, with no saddle by assumption", "times": "13/2", "values": "as above"}, {"step": "H2* → H2(g)", "times": "13/2", "values": "as above"}, {"step": "Rh* → Rh(s)", "values": "as above"}]}, "by_thermodynamics": {"about": "Each reactant's most favourable overall reaction by itself or with the film, whatever its rate, among the calculated solids and this network's gases, by rev-vdW-DF2's free energy at 300 °C.", "Rh(acac)(cod)": {"reaction": "Rh(acac)(cod)(g) → Rh(s) + 29/4 C(s) + CO2(g) + 19/4 CH4(g)", "electronic energy, and free energy at 200, 300 and 400 °C with each gas at 1 bar, in eV": {"rev-vdW-DF2": [-4.42, -7.87, -8.51, -9.13], "r²SCAN+rVV10": [-4.42, -7.87, -8.51, -9.14], "optB88-vdW": [-4.48, -7.93, -8.57, -9.19], "RPBE": [-4.36, -7.81, -8.45, -9.07]}, "agreement": "The functionals agree on the sign at 300 °C, where they differ by up to 0.12 eV, or 1% of its mean size."}, "chd": {"reaction": "chd(g) → 4 C(s) + 2 CH4(g)", "electronic energy, and free energy at 200, 300 and 400 °C with each gas at 1 bar, in eV": {"rev-vdW-DF2": [-2.61, -3.19, -3.29, -3.38], "r²SCAN+rVV10": [-2.76, -3.33, -3.44, -3.53], "optB88-vdW": [-2.65, -3.22, -3.32, -3.42], "RPBE": [-2.14, -2.71, -2.81, -2.91]}, "agreement": "The functionals agree on the sign at 300 °C, where they differ by up to 0.63 eV, or 20% of its mean size."}}, "decomposition_in_the_gas": {"method": "Single points in Gaussian bases in our DFT code, on PBE0-D3(BJ) structures, for the single steps that a search with the learned potential OrbMol-v2 found likeliest. Saddles have transition-state theory's rates, and bonds that break without one a ceiling, from rejoining at every collision. The rates are for 10 Pa of the vapour in 100 Pa of N2, and are forward ones alone, so less is lost where the products rejoin. Surfaces, chains and routes of several steps aren't counted, and can be far faster. Against 5 measured rates of silanes' and aluminium alkyls' eliminations at high pressure, the rates were off by a mean factor of 18.1 in ωB97M-V, 19.8 in PBE0-D3(BJ) and 86.0 in r²SCAN-D4. As free-energy barriers, in ωB97M-V, 8 differences between them of over 0.2 eV (0.68 on average) were 29% off, and 100% had the right sign. So ωB97M-V missed our pass mark (tenfold, with differences under 50% off and 85% right in sign). No transition metal's rate was checked, nor the slowing at low pressure. These rates aren't in the simulation.", "Rh(acac)(cod)": {"fastest_at_400_°C": "Rh(acac)(cod) → Rh(CH3)(cod) + CH3C(O)CHCO", "doubts": ["A cyclic diene can pass its hydrogens to the metal and on to another ligand, or lose them as H2, in several steps, which the total lacks."], "log10 of a ceiling on the calculated channels' forward rate per second at 200, 300 and 400 °C": {"ωB97M-V": [-12.1, -6.2, -2.0], "PBE0-D3(BJ)": [-12.2, -6.2, -2.1], "r²SCAN-D4": [-12.0, -6.1, -1.9], "ωB97M(2)": [-13.1, -7.0, -2.7], "CCSD(T)": [-12.6, -6.6, -2.4]}}, "chd": {"fastest_at_400_°C": "chd → cyclo[CH2CHCHCHCHCH] + H", "doubts": ["A molecule with a ring or a multiple bond often falls apart fastest by a shift of hydrogen, a retro-ene step or its ring's opening, which the total lacks."], "log10 of a ceiling on the calculated channels' forward rate per second at 200, 300 and 400 °C": {"ωB97M-V": [-17.9, -11.9, -7.6], "PBE0-D3(BJ)": [-15.8, -10.2, -6.2], "r²SCAN-D4": [-14.8, -9.3, -5.4], "ωB97M(2)": [-18.4, -12.3, -7.9], "CCSD(T)": [-18.5, -12.3, -8.0]}}}}, "simulated_growth": {"about": "Simulated every 25 °C. Growth is the metal's atoms a nm² in the last cycle, and counts from 0.15. It's unlimited, as in chemical vapour deposition, if it's over 30 or if a dose of the precursor by itself still deposits over a quarter as much after 200 to 1,900 s of it, on the shared steps, which lack any traps or routes that this cycle's add. That deposit may then still be changing, by tenfold or more. What one reactant deposits otherwise is named at about that share, and etching is a net loss of the metal. Such rates assume an endless supply of gas. Self-limited growth needn't be saturated, since the cycle may clear the residues that stop a reactant by itself. A window is where growth is self-limited, the metal's share of the deposit is within 9 at.% of the film's, the precursor doesn't go on depositing with its residues, and no foreign solid is named. One is named only if it's favoured at the end of every dose (in unlimited growth, of the precursor's), among the elements and the incomplete set of compounds, nearly all binary, that were calculated. The face also has to hold over one atom a nm² of each of its foreign elements, even if only in whole ligands, so a solid may be favoured within a window too. Of several, the one that gains most for each of its atoms is named, though another may be more stable. Where the cycles swing, and no solid passes that test in all of them, one that passes it in over half of them is named. All four functionals put every checked deposition from a halide, a carbonyl or RuO4 too far uphill, by about half of its enthalpy's mean size, so a lack of growth, or etching, may be false even where they agree.", "doubt": "The precursor's carbon has no sink in the model's main runs, so any that stays shuts the face, and limits the growth by assumption. A lack of deposition by the precursor alone, or a window's upper end, is therefore no sign that it's stable. In the other limit, if its carbon can also become graphite with no barrier, which may be too easy, the precursor alone first goes on depositing at 375 °C in rev-vdW-DF2. Only bare C atoms and chains become graphite, so any other fragments can jam the face, and delay that by over 100 K.", "rev-vdW-DF2": {"outcomes": {"50 to 650 °C": "no growth of Rh, with solid C favoured"}, "°C": [100, 150, 200, 250, 300, 350, 400], "Rh in a cycle": [0, 0, 0, 0, 0, 0, 0], "Rh from the precursor alone, with no sink for its carbon": [0, 0, 0, 0, 0, 0, 0], "Rh from the precursor alone, if its residues can form solids, and its carbon graphite, with no barrier": [0, 0, 0, 0, 0, 0, 2.6], "where_the_layer_swings_from_cycle_to_cycle_so_that_the_last_ones'_mean_is_given": "400 to 475 °C", "C left in broken ligands by its first dose": [12, 18, 19, 18, 18, 18, 18], "at_400_°C_where_the_cycles_give_no_growth": {"left_on_each_nm2": {"CCHCHC*": 1.9, "CCHCHCHC*": 1.8, "CCHCHCCHC*": 0.34}}}, "r²SCAN+rVV10": {"outcomes": {"50 to 650 °C": "no growth of Rh, with solid C favoured"}, "°C": [100, 150, 200, 250, 300, 350, 400], "Rh in a cycle": [0, 0, 0, 0.0094, 0.006, 0, 0], "Rh from the precursor alone, with no sink for its carbon": [0, 0, 0, 0, 0, 0, 0], "Rh from the precursor alone, if its residues can form solids, and its carbon graphite, with no barrier": [0.0059, 0, 0, 0, 0, 0, 2.4], "C left in broken ligands by its first dose": [17, 18, 18, 18, 18, 18, 18], "at_400_°C_where_the_cycles_give_no_growth": {"left_on_each_nm2": {"CCHCHCHC*": 3.2, "CCHCHC*": 0.74}, "most_limiting_step": "C6H6* → C6H6(g), in the dose and purge of chd. Its barrier on the bare face is 2.81 eV. Made ten times faster both ways, it raises the growth a few cycles later from 1.8e-05 to 0.00083, the most of 36 tried that pile up no residue. Over the last 20 of 200 more cycles the mean growth is 0.00083 with that haste, and 1.8e-05 without."}}, "optB88-vdW": {"outcomes": {"50 to 650 °C": "no growth of Rh, with solid C favoured"}, "°C": [100, 150, 200, 250, 300, 350, 400], "Rh in a cycle": [0.01, 0, 0, 0, 0, 0, 0], "Rh from the precursor alone, with no sink for its carbon": [0.018, 0, 0, 0, 0, 0, 0], "Rh from the precursor alone, if its residues can form solids, and its carbon graphite, with no barrier": [0.021, 0, 0, 0, 0, 0, 0], "still_changing_in_the_last_cycle": "100 °C", "C left in broken ligands by its first dose": [14, 17, 22, 21, 20, 20, 19], "at_400_°C_where_the_cycles_give_no_growth": {"left_on_each_nm2": {"CCHCHCHC*": 3.5, "CCHCHC*": 0.31}}}, "RPBE": {"outcomes": {"50 to 325 °C": "no growth of Rh", "350 to 650 °C": "no growth of Rh, with solid C favoured"}, "°C": [100, 150, 200, 250, 300, 350, 400], "Rh in a cycle": [0, 0, 0, 0, 0, 0, 0], "Rh from the precursor alone, with no sink for its carbon": [0, 0, 0, 0, 0, 0, 0], "Rh from the precursor alone, if its residues can form solids, and its carbon graphite, with no barrier": [0, 0, 0, 0, 0, 0, 0], "C left in broken ligands by its first dose": [0, 0, 0, 0, 0, 0, 0], "at_400_°C_where_the_cycles_give_no_growth": {"left_on_each_nm2": {"C*": 1.1}, "most_limiting_step": "The face is still slowly filling with C, of which the doses remove less than they bring."}}, "rev-vdW-DF2, if every adsorbate crowds every other": {"50 to 650 °C": "no growth of Rh, with solid C favoured"}}, "one_simulated_cycle": {"about": "The mean of the last 40 of the 100 cycles, which swing, of rev-vdW-DF2's simulation at 400 °C, on each nm². Only the largest amounts are given.", "doses": [{"dose": "Rh(acac)(cod)", "gases_given_off_less_taken_up": {}, "left_after_its_purge": {"CCHCHC*": 1.9, "CCHCHCHC*": 1.7, "CCHCHCCHC*": 0.35}}, {"dose": "chd", "gases_given_off_less_taken_up": {"chd(g)": -10000, "C6H6(g)": 10000, "H2(g)": 10000, "C2H2(g)": 0.0065}, "left_after_its_purge": {"CCHCHC*": 1.9, "CCHCHCHC*": 1.8, "CCHCHCCHC*": 0.34}}]}, "simulated_window_up_to_400_°C": {"rev-vdW-DF2": "none", "r²SCAN+rVV10": "none", "optB88-vdW": "none", "RPBE": "none", "agreement": "No functional has one.", "rev-vdW-DF2, if every adsorbate crowds every other": "none"}}